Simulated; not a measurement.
{"formula": "Ca2TiVO6", "space_group": "P2_1/c", "property": "magnetic ordering temperature, exchange couplings and magnons", "method": {"name": "r²SCAN+U (U = 1.4 eV on Ti and 1 eV on V) fit to collinear orders' energies, with a classical Monte Carlo", "program": "The DFT code and UppASD 6.0.2", "known_error": "On oxides and fluorides with a U it was mostly too low, and came within a quarter of the measured ordering temperature for 7 of 9 in our first test but only 1 of 11 in a second, where it gave 0.1 to 2 times the measured one, and it was far too high for a ferromagnetic iodide."}, "notes": ["The couplings are from the energies of collinear orders, with the relaxed crystal held. 21 runs were made, in cells of up to 40 atoms. The k-meshes have 45 to 90 points.", "The Curie–Weiss temperature is much rougher than an ordering temperature, and can have the wrong sign where couplings compete.", "A coupling's neighbours are the number of such pairs that an atom of its first site has, on average.", "With the same couplings, quantum spins S would have mean-field and Curie–Weiss temperatures (S + 1)/S times as large as these classical ones.", "With a U the couplings and magnons may still be too strong. Classical spins order too low, which can hide that in the temperature.", "The remaining notes are on the crystal's structure and ground state.", "r²SCAN+U can choose the wrong magnetic order, or give one to a crystal that really has none.", "A U can give moments to a compound with one d electron that really has none, as it does the metal SrVO₃, and VO₂, whose ions really pair."], "caution": "Some of these results are doubtful; see the notes after them.", "structure": {"cell": {"a": 5.338, "b": 5.386, "c": 9.305, "beta": 124.91}, "sites": [["Ca", "4e", 0.2422, 0.0391, 0.749], ["Ti", "2a", 0, 0, 0], ["V", "2d", 0.5, 0, 0.5], ["O", "4e", 0.1687, 0.2113, 0.461], ["O", "4e", 0.2622, 0.7181, 0.4633], ["O", "4e", 0.3209, 0.0178, 0.2488]], "relaxed_in": "r²SCAN+U (U = 1.4 eV on Ti and 1 eV on V)", "starting_structure": "a calculated one from the Alexandria database"}, "values": {"curie_temperature_K": 25, "mean_field_temperature_K": 37, "curie_weiss_temperature_K": 37, "model_keeps_the_order": true, "magnon_bandwidth_meV": 49, "spin_wave_stiffness_meV_Å2": 59, "exchange_stiffness_pJ_per_m": 0.22, "mean_spins_with_what_they_induce_μB": {"V": 1.0}, "chief_couplings": [{"pair": "V–V", "distance_Å": 5.34, "neighbours": 2, "J_meV": 0.32}, {"pair": "V–V", "distance_Å": 5.38, "neighbours": 8, "J_meV": 1.53}, {"pair": "V–V", "distance_Å": 7.58, "neighbours": 2, "J_meV": -0.8}, {"pair": "V–V", "distance_Å": 7.63, "neighbours": 2, "J_meV": -0.8}]}, "ground_state": {"method": "r²SCAN+U", "program": "dft", "energy_above_hull_meV_per_atom": 7, "magnetic_order": "ferromagnetic"}, "notes_on_the_results": {"notes": ["They are fitted to E = −Σ J e·e over pairs of unit vectors, so a positive J favours parallel spins. There are 7 couplings, out to 9.3 Å, which take in those of longer bonds. Of the couplings, 2 are too small to tell from none, and taken as none. The fit has no separate term for one bond within that reach. The fit misses the energies by 0.21 meV per spin, where those energies span 12 meV per spin. So large a misfit could hide weak couplings that matter, so the results are rough.", "All of one atom's couplings add up to: V +9.68 meV.", "In the model this order is stable against every small turn, so no spiral, canting or other order lies lower.", "The magnons are from linear spin-wave theory without anisotropy. Their stiffness is the geometric mean of three principal values that run from 43 to 92 meV Å²."]}, "run_times": {"this_property": ["r²SCAN+U single point, 21 runs (spin-polarised): from 15 s (20 atoms, 90 k-points) to 63 s (40 atoms, 45 k-points) on 16 vCPUs (AMD EPYC), summing to 12 min.", "UppASD, classical Heisenberg Monte Carlo temperature scan with the model's ground state and spin waves (2 spins and 14 couplings per cell, supercells of some thousands of spins): 18 s on 16 vCPUs (AMD EPYC).", "Together these used 3.3 vCPU-hours."]}}